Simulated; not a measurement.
{"formula": "Y8CAs3Se4", "space_group": "R-3m", "property": "optical response and colour of a metal", "method": {"name": "r²SCAN", "program": "dft", "known_error": "In our tests on 21 metals, its reflectance near 633 nm missed the measured one by 4 percentage points in the median, but by 19 to 28 in copper, TiN and AuAl₂, and in an earlier test by 38 in VN."}, "notes": ["The spectrum is that of independent particles, without local fields or spin–orbit coupling. The free electrons' damping isn't calculated, but taken as 0.1 eV. The transitions between bands are smeared by 0.1 eV, and their lifetimes, which would smooth peaks and dips, are left out.", "A reflectance is a flat surface's at normal incidence, and the colour is that of its mirror reflection in daylight. They and ε are means over polarisations. The film is free-standing and has that mean ε, and the sunlight is AM1.5G. The sphere is far smaller than the wavelength, and a value for a range is a mean over photon energy.", "The lowest plasmon is taken as the first energy at which ε₁ rises through zero with an ε₂ under 2, or under 5 if that zero is sharp. The strongest peak of energy loss can lie far higher."], "structure": {"cell": {"a": 8.06, "c": 19.958}, "sites": [["Y", "6c", 0, 0, 0.2538], ["Y", "18h", 0.1544, 0.8456, 0.0741], ["C", "3a", 0, 0, 0], ["As", "9e", 0.5, 0, 0], ["Se", "3b", 0, 0, 0.5], ["Se", "9d", 0.5, 0, 0.5]], "relaxed_in": "r²SCAN", "starting_structure": "a calculated one from the Alexandria database"}, "values": {"unscreened_plasma_energy_of_free_electrons_eV": 3.9, "least_unscreened_plasma_energy_over_polarisations_eV": 3.62, "polarisation_of_plasmon_and_onset": "across c", "lowest_plasmon_eV": 1.48, "interband_onset_eV": null, "width_of_clear_window_above_plasmon_eV": 0.0, "reflectance_percent": {"450 nm": 28, "550 nm": 28, "633 nm": 20, "650 nm": 18}, "permittivity_at_633_nm": {"ε1": 6.3, "ε2": 1.8}, "interband_ε2": {"0.5 eV": 8.5, "0.75 eV": 4.2, "1 eV": 3.0, "1.25 eV": 3.0, "1.5 eV": 1.9, "2 eV": 1.8, "3 eV": 5.6, "5 eV": 8.2}, "colour_CIELAB": {"L*": 59, "a*": -8, "b*": -2, "C*": 9}, "sunlight_absorbed_by_an_opaque_piece_percent": 63, "daylight_through_a_10_nm_film_percent": 60, "width_of_hyperbolic_range_eV": 0.0, "absorption_of_a_small_sphere_in_water_um2_per_um3": {"400 to 700 nm": 9.7, "700 to 1350 nm": 19}, "mean_interband_ε2_from_800_to_2500_nm": 3.6}, "ground_state": {"method": "r²SCAN", "program": "dft", "energy_above_hull_meV_per_atom": 24, "magnetic_order": "none"}, "notes_on_the_results": {"notes": ["The free electrons' plasma energy is 3.90 eV (4.0 across c and 3.6 along c). The plasmon is given for light polarised across c, where the crystal conducts best. With the transitions between bands, the lowest plasmon lies at 1.48 eV, where that polarisation's ε₁ rises through zero and ε₂, with the free electrons' part, is 2.0. With such a loss a zero counts only if its width is under a fifth of its energy, and this one's width is 0.29 eV, which depends on the assumed damping. By axis, the lowest plasmons are: 1.48 eV across c and none under 8 eV (a zero at 1.36 eV is too damped) along c.", "Up to 8 eV, the mean ε₂ of the transitions between bands has a local peak of 9.3 at 5.6 eV. For light polarised across c, the ε₂ of the transitions between bands is already over 1 at 0.3 eV, the lowest energy that is looked at, so no onset is given. It is over 1 at the plasmon, so no clear window, in which it would stay under 1, opens there.", "Between 0.5 and 5 eV, a small sphere of it in water absorbs with its most prominent peak at 1.29 eV, where its cross-section for each volume is 37 μm² per μm³ and ε is −2.8 + 2.9i for the polarisation that absorbs most. The sphere's plasmon needs ε₁ near −3.5 and a small ε₂.", "From 6.36 eV to 7.32 eV, ε₁ is negative for one polarisation and positive for another, and that is the widest of several such stretches. But to count as hyperbolic it has to be larger in size than ε₂ in both, and no such range is 0.05 eV wide. Within that stretch it comes nearest at 6.57 eV, where ε is −0.74 + 8.1i across c and 0.65 + 7.2i along c."]}, "run_times": {"this_property": ["r²SCAN single point with independent-particle optics (16 atoms, 196 k-points, 247 bands, k·p interpolation between the k-points): 7.7 min on 4 vCPUs (Intel Xeon)."]}}